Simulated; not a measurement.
{"formula": "MgTa2B6", "space_group": "P6/mmm", "property": "plasma frequency and Fermi velocity", "method": {"name": "r²SCAN", "program": "The DFT code and BoltzTraP2 26.3.1", "known_error": "In our tests on 28 metals, its plasma frequencies missed the measured ones by 13% in the median and were mostly too high, most of all in the magnets Fe and FeSn, at 1.7 and 2.6 times the measured."}, "notes": ["BoltzTraP2 interpolated the bands from 1280 irreducible k-points. The sums over the Fermi surface are at 300 K, without spin–orbit coupling. The plasma frequency is Drude's, unscreened. All electrons are taken to have one mean free path λ, which isn't calculated. Correlations that make electrons heavier are left out."], "caution": "The crystal's structure or ground state is in some doubt; see the notes after the results.", "structure": {"cell": {"a": 5.313, "c": 3.341}, "sites": [["Mg", "1a", 0, 0, 0], ["Ta", "2c", "1/3", "2/3", 0], ["B", "6k", 0.3321, 0, 0.5]], "relaxed_in": "r²SCAN", "starting_structure": "a calculated one from the Alexandria database"}, "values": {"plasma_frequency_eV": 4.67, "rms_fermi_velocity_1e5_m_per_s": 7.25, "resistivity_times_mean_free_path_1e-16_ohm_m2": 17.3, "lowest_plasma_frequency_eV": 3.83, "highest_plasma_frequency_eV": 5.04, "resistivity_times_mean_free_path_along_best_axis_1e-16_ohm_m2": 15.3, "resistivity_times_mean_free_path_along_worst_axis_1e-16_ohm_m2": 23.7}, "ground_state": {"method": "r²SCAN", "program": "dft", "energy_above_hull_meV_per_atom": 55, "magnetic_order": "none"}, "notes_on_the_results": {"notes": ["The plasma frequency is 5.04 eV in the ab plane and 3.83 along c, with a root mean square of 4.67. On their own k-mesh, these sums have 0.14 states per eV and atom at the Fermi level.", "The resistivity times λ is 15.3 × 10⁻¹⁶ Ω m² in the ab plane and 23.7 along c, with a harmonic mean of 17.3.", "The remaining notes are on the crystal's structure and ground state.", "The crystal lies 55 meV per atom above another structure of this formula, one from our own calculations in space group R-3m."]}, "run_times": {"this_property": ["r²SCAN single point with band energies, 2 runs (9 atoms, 768 k-points): 7 s (bands at 96 k-points) and 12 s (bands at 220 k-points) on 4 vCPUs (AMD EPYC).", "r²SCAN single point with band energies, 5 runs (9 atoms, 768 k-points): from 6 s (bands at 320 k-points) to 8 s (bands at 1,280 k-points) on 16 vCPUs (AMD EPYC), summing to 36 s.", "BoltzTraP2, band interpolation and Boltzmann transport, 4 runs (9 atoms, 3 bands): from 7 s (462 irreducible k-points) to 14 s (1,280 irreducible k-points) on 4 vCPUs (AMD EPYC), summing to 46 s.", "Together these used 14 vCPU-minutes."]}}